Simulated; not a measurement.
{"formula": "Ru2ZnGa2", "space_group": "P4/mbm", "property": "optical response and colour of a metal", "method": {"name": "r²SCAN", "program": "dft", "known_error": "In our tests on 21 metals, its reflectance near 633 nm missed the measured one by 4 percentage points in the median, but by 19 to 28 in copper, TiN and AuAl₂, and in an earlier test by 38 in VN."}, "notes": ["The spectrum is that of independent particles, without local fields or spin–orbit coupling. The free electrons' damping isn't calculated, but taken as 0.1 eV. The transitions between bands are smeared by 0.1 eV, and their lifetimes, which would smooth peaks and dips, are left out.", "A reflectance is a flat surface's at normal incidence, and the colour is that of its mirror reflection in daylight. They and ε are means over polarisations. The film is free-standing and has that mean ε, and the sunlight is AM1.5G. The sphere is far smaller than the wavelength, and a value for a range is a mean over photon energy."], "caution": "Some of these results are doubtful; see the notes after them.", "values": {"unscreened_plasma_energy_of_free_electrons_eV": null, "polarisation_of_plasmon_and_onset": "none, as they are those of the mean ε", "lowest_plasmon_eV": null, "interband_onset_eV": 0.41, "reflectance_percent": {"450 nm": 42, "550 nm": 44, "633 nm": 51, "650 nm": 52}, "permittivity_at_633_nm": {"ε1": 0.97, "ε2": 18}, "interband_ε2": {"0.5 eV": 5.7, "0.75 eV": 27, "1 eV": 41, "1.25 eV": 34, "1.5 eV": 36, "2 eV": 17, "3 eV": 12, "5 eV": 8.2}, "colour_CIELAB": {"L*": 73, "a*": 4, "b*": 3, "C*": 5}, "sunlight_absorbed_by_an_opaque_piece_percent": 47, "daylight_through_a_10_nm_film_percent": 30, "width_of_hyperbolic_range_eV": 0.0, "absorption_of_a_small_sphere_in_water_um2_per_um3": {"400 to 700 nm": 15, "700 to 1350 nm": 3.5}, "mean_interband_ε2_from_800_to_2500_nm": 32}, "structure": {"cell": {"a": 6.688, "c": 3.25}, "sites": [["Ru", "4g", 0.1514, 0.6514, 0], ["Zn", "2a", 0, 0, 0], ["Ga", "4h", 0.3523, 0.8523, 0.5]], "relaxed_in": "r²SCAN", "starting_structure": "a calculated one from the Alexandria database"}, "ground_state": {"method": "r²SCAN", "program": "dft", "energy_above_hull_meV_per_atom": 46, "magnetic_order": "none"}, "notes_on_the_results": {"notes": ["In this method it is a semimetal, whose few free carriers depend on how the Fermi level is smeared. Their plasma energy comes out about 0.7 eV (0.6 across c and 0.8 along c), which is too rough to count as a value, and the plasmon gets none either.", "Up to 8 eV, the mean ε₂ of the transitions between bands has local peaks of 42 at 1.0 eV and 14 at 6.5 eV. It first reaches 1 at 0.41 eV.", "At 633 nm, depending on the polarisation, it reflects 50% across c and 53% along c, a contrast of 3 points.", "The absorption of a small sphere of it in water has no strong, clear peak between 0.5 and 5 eV, but rises to 37 μm² per μm³ by 5 eV. The sphere's plasmon needs ε₁ near −3.5 and a small ε₂.", "From 1.50 eV to 1.94 eV, ε₁ is negative for one polarisation and positive for another, and that is the widest of several such stretches. But to count as hyperbolic it has to be larger in size than ε₂ in both, and no such range is 0.05 eV wide. Within that stretch it comes nearest at 1.72 eV, where ε is −4.4 + 24i across c and 6.7 + 27i along c.", "The remaining notes are on the crystal's structure and ground state.", "The ground state's bands, in r²SCAN, touch or overlap only slightly, and that functional can close a real gap."]}, "run_times": {"this_property": ["r²SCAN single point with independent-particle optics (10 atoms, 400 k-points, 200-point k-mesh for the optics, 135 bands, k·p interpolation between the k-points): 69 s on 4 vCPUs (AMD EPYC)."]}}